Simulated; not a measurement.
{"formula": "Ge2TeSe", "space_group": "Pm", "property": "point defect", "of": {"defect": "Se on Ge's site", "site": ["Ge", "1b", 0.4645, 0.5, 0.4688]}, "method": {"name": "r²SCAN+rVV10 supercell at one k-point, searched from several starting structures in PBEsol, corrected for its size, and set against HSE06's band edges", "program": "VASP 6.6.1, with our DFT code for the band edges and the permittivity, and pydefect 0.10.1 for the correction", "known_error": "This sort of defect wasn't checked systematically, but donors' levels deeper than 0.1 eV were 0.4 eV from measured ones on average, and anion vacancies' 0.6 eV; formation energies were 0.5 eV off for Schottky and Frenkel pairs, nearly all in halides, and a like calculation of neutral oxygen vacancies was 0.8 eV off; those tests had no host whose gap r²SCAN closes."}, "notes": ["Only the nearest neighbours are listed, so longer bonds may be left out."], "caution": "Some of these results are doubtful; see the notes after them.", "values": {"host_band_gap_eV": 0.2, "stable_charges": [0], "further_charges_may_be_stable": true, "transition_levels": [], "formation_energy_with_fermi_level_at_valence_band_top_eV": {"0": 0.85}, "formation_energy_with_fermi_level_in_mid_gap_eV": 0.85, "growth_for_these_energies": {"favours_the_defect": "most", "chemical_potentials_from_elements_at_0_K_eV": {"Se": -0.42, "Ge": -0.07}, "in_equilibrium_with": ["the phases into which the crystal would decompose, in its place", "solid GeTe from Alexandria", "solid GeSe₂ from the Materials Project"]}, "opposite_growth": {"chemical_potentials_from_elements_at_0_K_eV": {"Se": -0.48, "Ge": 0.0}, "in_equilibrium_with": ["the phases into which the crystal would decompose, in its place", "elemental Ge", "solid GeTe from Alexandria"], "adds_to_formation_energy_eV": 0.13}}, "structure": {"cell": {"a": 4.276, "b": 4.045, "c": 5.91, "beta": 94.32}, "sites": [["Ge", "1a", 0, 0, 0], ["Ge", "1b", 0.4645, 0.5, 0.4688], ["Te", "1a", 0.9223, 0, 0.5162], ["Se", "1b", 0.3965, 0.5, 0.03]], "relaxed_in": "r²SCAN+rVV10", "starting_structure": "an ordered model of a disordered alloy, made by putting other elements into a structure from the Materials Project or the Crystallography Open Database and relaxing it with the learned potential PET-OMat"}, "ground_state": {"method": "r²SCAN+rVV10", "program": "our DFT code", "energy_above_hull_meV_per_atom": 58, "magnetic_order": "none"}, "notes_on_the_results": {"notes": ["Charges from +2 to 0 were calculated, in a supercell of 48 atoms whose images lie 11.1 Å apart. There, at one mean-value k-point, away from Γ, VASP relaxed ten defect structures with PBEsol, and then, with r²SCAN+rVV10, the best at each charge that the defect held. A relaxation stops, often at its first step in the second functional, once it is predicted to gain under 4 meV more in the first or 8 meV in the second, and that gain is counted. One that runs out of steps may have up to 50 meV left. The size correction (after Kumagai and Oba) uses a static permittivity of 37 to 99 by axis, from our DFT code's perturbation theory with r²SCAN. That functional gives this crystal next to no gap, so the permittivity is a rough one, from a coarse k-mesh that avoids the points of high symmetry. Of two sites it is on the one that is lowest at a charge of +2, by 0.05 eV in PBEsol. Its other charges were started only there, and on another site its levels may differ.", "Aligned by the mean electrostatic potential, HSE06's valence-band top lies 0.05 eV below r²SCAN+rVV10's, and its conduction-band bottom 0.13 eV above r²SCAN+rVV10's, whose gap is 0.03 eV with the supercell's settings. Since its bands meet or nearly do, r²SCAN+rVV10's edges needn't be the same states as HSE06's, so whatever rests on them is rough. Spin–orbit coupling is left out, and may narrow that gap by up to a few tenths of an eV. Unless it is said below, a deep level stays put while those edges move, so its depth changes by that edge's shift.", "The defect is neutral at every Fermi level, with no level in the gap.", "At a charge of 0, it has 2 Te at 2.63 to 2.69 Å, where Ge had 1 Se at 2.59 Å and 4 Te at 2.81 to 3.10 Å, and lies 0.6 Å off the site.", "These energies put the crystal 58 meV per atom above its competing phases of other formulas, so it is taken as level with them, which narrows the chemical potentials' range or fixes them.", "No run was made at a negative charge, since the search stops where PBEsol shows no level of the defect's own for more electrons, so such a state isn't ruled out.", "No growth is in equilibrium with so unstable a crystal. Its own atoms' chemical potentials are on average 0.06 eV higher than those that are used, and one element's may be several times that, which would shift the formation energies, but not the levels.", "The remaining notes are on the crystal's structure and ground state.", "The ground state's bands, in r²SCAN+rVV10, touch or overlap only slightly, and that functional can close a real gap."]}, "run_times": {"this_property": ["Our DFT code, r²SCAN single point, 2 runs (4 atoms): 5 s (90 k-points) and 8 s (350 k-points) on 4 vCPUs (AMD EPYC).", "Our DFT code, r²SCAN single point with band energies, 6 runs (4 atoms): from 6 s (216 k-points, bands at 20 k-points) to 15 s (216 k-points, bands at 339 k-points) on 4 vCPUs (AMD EPYC), summing to 53 s.", "Our DFT code, r²SCAN single point with band energies (4 atoms, 216 k-points, bands at 2,024 k-points): 24 s on 16 vCPUs (AMD EPYC).", "Our DFT code, HSE06 single point with band energies, 4 runs (4 atoms, 168 k-points): from 54 s (bands at 3 k-points) to 3.1 min (bands at 9 k-points) on 16 vCPUs, summing to 6.4 min.", "Our DFT code, r²SCAN DFPT permittivity and Born charges with their ground state (4 atoms, 72 k-points): 79 s on 4 vCPUs (AMD EPYC).", "Our DFT code, r²SCAN DFPT Γ-point phonons with their ground state (4 atoms, 72 k-points): 3.1 min on 4 vCPUs (AMD EPYC).", "pydefect, finite-size charge corrections, 6 runs: 3 s each on 4 vCPUs (AMD EPYC), summing to 18 s.", "Its runs, timed or not, include those on the perfect crystal, and any on an element, but not those behind its hull of competing phases."]}}